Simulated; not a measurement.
{"formula": "Sr3Ir4Ga4", "space_group": "I-43m", "property": "plasma frequency and Fermi velocity", "method": {"name": "r²SCAN", "program": "The DFT code and BoltzTraP2 26.3.1", "known_error": "In our tests on 28 metals, its plasma frequencies missed the measured ones by 13% in the median and were mostly too high, most of all in the magnets Fe and FeSn, at 1.7 and 2.6 times the measured."}, "notes": ["BoltzTraP2 interpolated the bands from 256 irreducible k-points. The sums over the Fermi surface are at 300 K, without spin–orbit coupling. The plasma frequency is Drude's, unscreened. All electrons are taken to have one mean free path λ, which isn't calculated. Correlations that make electrons heavier are left out."], "values": {"plasma_frequency_eV": 2.37, "rms_fermi_velocity_1e5_m_per_s": 3.09, "resistivity_times_mean_free_path_1e-16_ohm_m2": 29.4}, "structure": {"cell": {"a": 7.75}, "sites": [["Sr", "6b", 0, 0.5, 0.5], ["Ir", "8c", 0.1279, 0.1279, 0.1279], ["Ga", "8c", 0.3086, 0.3086, 0.3086]], "relaxed_in": "r²SCAN", "starting_structure": "a calculated one from the Materials Project"}, "ground_state": {"method": "r²SCAN", "program": "dft", "energy_above_hull_meV_per_atom": 6, "magnetic_order": "none"}, "run_times": {"this_property": ["r²SCAN single point with band energies, 2 runs (11 atoms, 6×6×6 k-mesh): 18 s (bands at 20 k-points) and 25 s (bands at 47 k-points) on 4 vCPUs (AMD EPYC).", "r²SCAN single point with band energies, 5 runs (11 atoms, 6×6×6 k-mesh): from 17 s (bands at 104 k-points) to 55 s (bands at 320 k-points) on 16 vCPUs (AMD EPYC), summing to 2.9 min.", "BoltzTraP2, band interpolation and Boltzmann transport, 4 runs (11 atoms, 5 bands): from 3 s (20 irreducible k-points) to 4 s (256 irreducible k-points) on 4 vCPUs (AMD EPYC), summing to 13 s.", "Together these used 50 vCPU-minutes."]}}